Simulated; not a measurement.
{"formula": "Cu6TaVS8", "space_group": "P-4m2", "property": "spin–orbit splittings at the band edges", "method": {"name": "r²SCAN with spin–orbit coupling", "program": "dft", "known_error": "In our tests on 11 semiconductors with no atom heavier than tellurium, r²SCAN's split-off energies were typically 5% under the measured ones (in Carrier and Wei, arXiv:cond-mat/0403409), while its gaps are usually too narrow, and its spin splittings have had only one test against measurement (Sakano et al., arXiv:1205.3005)."}, "notes": ["The bands, and so the gap, were made self-consistent with spin–orbit coupling, with no atom moved.", "The remaining notes are on the crystal's structure and ground state.", "r²SCAN puts Cu's and Ag's filled d levels too high, so such a compound's gap is typically 0.6 to 1.1 eV too narrow, and can close."], "structure": {"cell": {"a": 7.685, "c": 5.438}, "sites": [["Cu", "1a", 0, 0, 0], ["Cu", "1b", 0.5, 0.5, 0], ["Cu", "4i", 0.2461, 0.2461, 0.5], ["Ta", "1c", 0.5, 0.5, 0.5], ["V", "1d", 0, 0, 0.5], ["S", "4j", 0.2336, 0, 0.2647], ["S", "4k", 0.2546, 0.5, 0.2562]], "relaxed_in": "r²SCAN", "starting_structure": "a calculated one from the Materials Project"}, "values": {"r²SCAN_gap_without_the_coupling_eV": 1.3, "r²SCAN_gap_with_the_coupling_eV": 1.27, "valence_top_at": "Z", "conduction_bottom_at": "M", "valence_spin_splitting_meV": 0, "valence_spin_splitting_coefficient_α_eV_Å": "under 0.05", "conduction_spin_splitting_meV": 0, "conduction_spin_splitting_coefficient_α_eV_Å": "under 0.05"}, "ground_state": {"method": "r²SCAN", "program": "dft", "energy_above_hull_meV_per_atom": 0, "magnetic_order": "none"}, "notes_on_the_results": {"notes": ["Without the coupling, the valence edge at Z has three levels within 5.8 meV. With it, the second pair of levels there lies 49 meV lower than the first, and the third 53 meV lower. The closest fit to one threefold level has a split-off energy of 51 meV, with the reverse of the coupling's sign in p orbitals. That doesn't count as a value, since without the coupling another level lies 530 meV lower, and the coupling here may be strong enough to mingle the two.", "Without the coupling, the conduction edge isn't a threefold level that lies clear of the other bands, so it gets no split-off energy.", "Spins at the valence edge: the band's two branches lie within 1 meV of each other. Near Z they have no splitting that is linear in k, or one with a coefficient under 0.05 eV Å.", "Spins at the conduction edge: the band's two branches lie within 1 meV of each other. Near M they have no splitting that is linear in k, or one with a coefficient under 0.05 eV Å. The fit gives about 0.020, which is too small to be resolved here."]}, "run_times": {"this_property": ["r²SCAN+SOC single point with band energies (16 atoms, 45 k-points, with a search for the band edges over many further k-points): 2.1 min on 16 vCPUs (AMD EPYC)."]}}